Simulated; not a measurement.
{"formula": "Y4Zr", "space_group": "I4/m", "property": "plasma frequency and Fermi velocity", "method": {"name": "r²SCAN", "program": "The DFT code and BoltzTraP2 26.3.1", "known_error": "In our tests on 28 metals, its plasma frequencies missed the measured ones by 13% in the median and were mostly too high, most of all in the magnets Fe and FeSn, at 1.7 and 2.6 times the measured."}, "notes": ["BoltzTraP2 interpolated the bands from 5738 irreducible k-points. The sums over the Fermi surface are at 300 K, without spin–orbit coupling, averaged over magnetic domains. The plasma frequency is Drude's, unscreened. All electrons are taken to have one mean free path λ, which isn't calculated. Correlations that make electrons heavier are left out.", "These are the figures of the magnetic order that is given, and can change much with that order."], "caution": "The crystal's structure or ground state is in some doubt; see the notes after the results.", "values": {"plasma_frequency_eV": 2.64, "rms_fermi_velocity_1e5_m_per_s": 2.83, "resistivity_times_mean_free_path_1e-16_ohm_m2": 21.4, "lowest_plasma_frequency_eV": 2.21, "highest_plasma_frequency_eV": 3.33, "resistivity_times_mean_free_path_along_best_axis_1e-16_ohm_m2": 13.3, "resistivity_times_mean_free_path_along_worst_axis_1e-16_ohm_m2": 30.5, "spin_polarisation_of_current_percent": 11}, "structure": {"cell": {"a": 7.855, "c": 4.981}, "sites": [["Y", "8h", 0.2063, 0.3965, 0], ["Zr", "2a", 0, 0, 0]], "relaxed_in": "r²SCAN", "starting_structure": "a calculated one from the Alexandria database"}, "ground_state": {"method": "r²SCAN", "program": "dft", "energy_above_hull_meV_per_atom": 136, "magnetic_order": "ferromagnetic"}, "notes_on_the_results": {"notes": ["The plasma frequency is 2.21 eV in the ab plane and 3.33 along c, with a root mean square of 2.64.", "The resistivity times λ is 30.5 × 10⁻¹⁶ Ω m² in the ab plane and 13.3 along c, with a harmonic mean of 21.4.", "The mean plasma frequency is 1.96 eV for the majority spin and 1.76 eV for the minority spin, which add in squares. In these sums the two spins have 0.46 and 0.56 states per eV and atom, with root-mean-square velocities of 3.14 and 2.55 × 10⁵ m/s. With one relaxation time, the current's spin polarisation is 11%, in favour of the majority spin.", "The remaining notes are on the crystal's structure and ground state.", "DFT often gives a metal weak moments that the real one lacks, so this one's may not be real.", "Relaxing the crystal in its magnetic order failed or led to another order, so its structure is not its own minimum.", "A distortion to a lower symmetry strains the crystal by up to 1.2% and shifts atoms by up to 0.05 Å, which is averaged out in the structure that is given."]}, "run_times": {"this_property": ["r²SCAN single point with band energies, 27 runs (20 atoms, 160 k-points, spin-polarised): from 92 s (bands at 48 k-points) to 5.0 min (bands at 320 k-points) on 16 vCPUs (AMD EPYC), summing to 85 min.", "BoltzTraP2, band interpolation and Boltzmann transport, 5 runs (20 atoms): from 5 s (40 bands, 48 irreducible k-points) to 41 s (41 bands, 2,118 irreducible k-points) on 4 vCPUs, summing to 70 s.", "BoltzTraP2, band interpolation and Boltzmann transport (20 atoms, 41 bands, 5,738 irreducible k-points): 1.7 min on 32 vCPUs (Intel Xeon).", "Together these used 24 vCPU-hours."]}}